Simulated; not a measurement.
{"material": "amorphous SiO₂/largely crystalline HfO₂ with an oxide layer of 75% Be and 25% Ce", "family": "dipole layers between amorphous silica and largely crystalline hafnia", "design": {"dopant": "Be", "codopant": "Ce", "share": 25}, "added_cations_1e14_per_cm2": {"Be": 5.44, "Ce": 1.81}, "method": "Learned potentials made this structure. NEP89 quenched the two films, and PET-MAD relaxed them, and then, with every mass set to 25 u, melted the middle of the stack at 5000 K, held it at 3200 K for 4.5 ps, cooled it to 1400 K in 9 ps and then to 100 K, and relaxed it. r²SCAN at 500 eV (PAW, Γ point, dipole correction) then relaxed it for up to 12 steps, towards 0.12 eV/Å. Atoms tagged 0 stayed where the potentials put them, and those tagged 2 moved as one body. The undoped stacks' and crystalline oxides' values were calculated beforehand in the DFT code, with the same PAW files. A threshold shift is the vacuum step of a blank, which is the same stack with a layer of HfO₂, less this stack's.", "check_against_measurements": "This method missed its check: for six elements, differences between mean shifts were 0.32 V off, where 0.25 was allowed and predicting no change gives 0.44. That supports a large change's direction, and not its size. The other quantities are unchecked. No measured shift was compared for Be. No measured shift was compared for Ce.", "limits": "There is no silicon channel, gate metal or fixed charge, and the layer was put at the interface by hand. The potentials have no explicit long-range electrostatics. PET-MAD's energies favour large dipoles more than r²SCAN's do, so it probably exaggerates differences between layers. The slab's free faces can set its gap. The melt's height is fixed by an assumed volume for each oxide, which the added thickness mostly repeats.", "note": "This is one small glass. Its step scatters from glass to glass by 0.6 to 1.2 V, depending on the layer, so only the mean of many is a prediction. A state's shares are as the DFT code divides it among the atoms, and another division would give other shares.", "zero_of_the_shifts": "The blank only adds HfO₂ to HfO₂, which should shift nothing, yet its vacuum step lies 0.26 ± 0.05 V from that of the stack with no layer, for an unknown cause. So the zero of these shifts is unsure by about that much, and those from the blank were mostly more negative than the measured ones. This layer's mean shift is negative from the blank and positive from the stack with no layer, so the calculation doesn't show which way it moves a threshold.", "threshold_shift_of_all_cells_V": {"mean": -0.1, "standard_error": 0.067, "cells": 124, "mean_from_the_stack_with_no_layer": 0.153}, "r2SCAN": {"vacuum_step_hafnia_less_silica_eV": -1.51, "slab_gap_eV": 1.096, "highest_filled_state_shares": {"Si": 0.0, "O": 0.94, "Hf": 0.04, "Be": 0.01, "Ce": 0.0}, "lowest_empty_state_shares": {"Si": 0.0, "O": 0.03, "Hf": 0.0, "Be": 0.0, "Ce": 0.96}, "threshold_shift_V": -0.795, "largest_force_left_eV_per_angstrom": 0.064, "dopants": {"Be": {"effective_coordination_number": 3.21, "oxygen_bond_angstrom": 1.578, "share_of_its_oxygens_on_Si": 0.63, "share_of_its_oxygens_on_Hf": 0.47}, "Ce": {"effective_coordination_number": 4.41, "oxygen_bond_angstrom": 2.235, "share_of_its_oxygens_on_Si": 0.73, "share_of_its_oxygens_on_Hf": 0.27}}, "Si_O_Si_bridges": 40, "oxygens_on_one_Si": 16, "O_O_bonds": 0}, "structure_from_the_learned_potentials": {"cell_angstrom": [10.5, 10.5, 28.0], "elements": "Si O Si Si Si O O Si O O Si O O O O O Si O Si O O O O Si O Si Si O O O O Si O O O Si Si Si O O O Si Si Si Si O Si O O O O O O Si O O Si O O O O O O O O O Si O O Si O O Hf Hf O O O O Hf O Hf O O O O O O O Hf O O O O Hf Hf O O O Hf Hf O O Hf Hf O O O Hf O O O O O O O Hf Hf O Hf O O O O O O O O Hf O Hf O Hf Hf O O Hf O Hf O Hf O Hf Hf O O Be Be O O Be O O Ce Ce O O O O Be O Be Be", "tags": "000101000001100001110101011000110100001110110110101011000011010011101011212221211122111211212222122122212211221122212211112211121211211221221111111111111111111111", "positions_angstrom": [[4.517, 4.554, 6.138], [3.075, 4.313, 6.832], [4.161, 9.939, 6.156], [9.608, 4.27, 11.85], [8.043, 7.101, 6.221], [4.202, 0.682, 10.229], [4.951, 3.144, 5.482], [3.866, 0.668, 8.636], [1.1, 3.578, 8.498], [8.564, 9.489, 8.587], [5.426, 1.963, 6.499], [8.609, 10.242, 11.264], [9.49, 0.07, 16.236], [9.339, 2.092, 8.227], [1.422, 2.11, 6.391], [8.844, 5.83, 5.625], [1.598, 0.598, 6.972], [9.102, 5.761, 11.62], [5.649, 0.739, 10.991], [6.623, 0.306, 9.74], [9.036, 8.365, 6.283], [4.618, 8.328, 10.542], [6.899, 2.22, 7.064], [4.031, 3.855, 14.403], [2.257, 0.732, 8.45], [5.927, 7.378, 10.627], [7.823, 9.764, 9.958], [7.51, 6.721, 7.719], [4.508, 1.939, 7.853], [8.569, 0.456, 6.33], [1.902, 8.138, 10.256], [1.159, 8.977, 11.525], [5.689, 4.797, 7.245], [3.534, 6.399, 11.792], [2.621, 10.382, 5.936], [6.006, 6.187, 8.017], [9.541, 4.578, 6.34], [8.461, 1.982, 6.845], [7.248, 8.294, 10.479], [5.818, 6.144, 9.606], [10.381, 8.13, 12.032], [9.264, 9.726, 7.12], [3.2, 7.894, 11.223], [4.715, 6.164, 12.893], [1.624, 3.633, 6.945], [4.728, 2.409, 14.55], [10.418, 10.381, 14.88], [5.227, 0.574, 5.684], [8.732, 3.409, 12.963], [0.638, 4.596, 6.081], [9.731, 3.469, 10.44], [5.017, 7.252, 7.297], [0.722, 10.498, 11.426], [10.491, 7.082, 15.084], [9.304, 4.631, 7.974], [4.519, 5.859, 5.147], [5.155, 7.275, 5.67], [0.322, 10.137, 7.164], [2.433, 3.787, 14.225], [0.318, 8.726, 15.223], [6.736, 7.377, 5.286], [1.233, 6.19, 14.455], [4.384, 8.617, 5.249], [4.37, 9.854, 7.795], [0.574, 4.401, 12.575], [10.335, 4.076, 15.124], [1.048, 4.597, 14.106], [8.979, 3.137, 5.823], [4.568, 6.953, 14.249], [10.008, 3.449, 8.859], [5.978, 2.222, 11.576], [9.424, 10.482, 13.581], [3.709, 2.93, 21.332], [1.912, 6.478, 18.694], [8.952, 1.519, 20.847], [3.711, 1.558, 22.807], [1.962, 4.048, 21.03], [3.867, 0.237, 15.861], [0.21, 2.934, 21.328], [7.558, 0.326, 18.418], [5.571, 1.025, 18.761], [1.905, 4.861, 17.308], [5.458, 1.52, 20.846], [3.707, 6.818, 22.778], [1.217, 0.768, 14.831], [0.226, 7.966, 19.173], [3.715, 0.142, 18.855], [1.964, 9.305, 21.018], [5.278, 6.644, 18.699], [7.527, 3.571, 15.192], [7.21, 4.379, 22.851], [9.301, 6.927, 13.978], [3.706, 4.376, 22.853], [0.213, 8.188, 21.299], [5.458, 5.526, 22.416], [8.958, 4.045, 21.036], [4.822, 4.56, 13.154], [3.715, 9.614, 22.837], [8.962, 0.264, 22.424], [0.283, 9.105, 17.473], [5.457, 4.046, 21.041], [0.212, 4.378, 22.845], [7.212, 8.185, 21.303], [3.72, 3.894, 17.627], [0.209, 6.818, 22.77], [5.455, 6.773, 20.824], [7.195, 2.678, 19.165], [8.971, 6.818, 18.625], [5.467, 9.303, 21.022], [1.962, 6.778, 20.82], [6.623, 0.772, 15.286], [8.426, 5.104, 17.695], [7.207, 1.56, 22.808], [0.214, 9.616, 22.837], [0.212, 1.559, 22.798], [9.13, 1.481, 18.778], [3.714, 8.186, 21.3], [7.207, 6.818, 22.779], [7.159, 3.58, 17.229], [4.685, 7.317, 16.858], [0.358, 2.787, 19.07], [9.077, 2.698, 17.208], [8.954, 6.774, 20.821], [7.216, 9.615, 22.842], [0.109, 5.492, 19.011], [3.614, 5.404, 19.023], [2.448, 2.302, 16.964], [1.961, 5.526, 22.409], [8.781, 8.479, 17.459], [7.207, 2.932, 21.334], [0.141, 0.17, 18.852], [7.454, 9.793, 16.593], [8.959, 5.526, 22.411], [3.737, 7.976, 19.188], [7.108, 7.452, 19.163], [5.465, 0.264, 22.425], [1.965, 1.522, 20.845], [10.429, 4.291, 17.412], [8.962, 9.303, 21.019], [1.965, 0.264, 22.423], [5.66, 9.754, 17.542], [2.007, 1.314, 18.682], [3.676, 9.228, 17.299], [7.249, 8.579, 14.983], [3.709, 2.65, 19.235], [5.039, 1.269, 15.719], [9.87, 0.086, 12.047], [5.394, 2.238, 17.13], [6.05, 10.351, 12.336], [4.505, 6.407, 15.641], [10.245, 6.537, 16.6], [2.0, 7.907, 17.269], [7.644, 8.752, 13.079], [6.769, 2.051, 13.522], [1.856, 10.377, 17.154], [5.721, 4.834, 17.862], [4.284, 4.789, 15.724], [2.562, 8.801, 12.425], [2.37, 0.888, 15.919], [6.078, 6.793, 12.155], [8.895, 3.794, 14.501], [9.795, 6.808, 12.464]]}, "structure_after_r2SCAN": {"cell_angstrom": [10.5, 10.5, 28.0], "elements": "Si O Si Si Si O O Si O O Si O O O O O Si O Si O O O O Si O Si Si O O O O Si O O O Si Si Si O O O Si Si Si Si O Si O O O O O O Si O O Si O O O O O O O O O Si O O Si O O Hf Hf O O O O Hf O Hf O O O O O O O Hf O O O O Hf Hf O O O Hf Hf O O Hf Hf O O O Hf O O O O O O O Hf Hf O Hf O O O O O O O O Hf O Hf O Hf Hf O O Hf O Hf O Hf O Hf Hf O O Be Be O O Be O O Ce Ce O O O O Be O Be Be", "tags": "000101000001100001110101011000110100001110110110101011000011010011101011212221211122111211212222122122212211221122212211112211121211211221221111111111111111111111", "positions_angstrom": [[4.517, 4.554, 6.138], [3.075, 4.313, 6.832], [4.161, 9.939, 6.156], [9.514, 4.326, 11.812], [8.043, 7.101, 6.221], [4.173, 0.698, 10.231], [4.951, 3.144, 5.482], [3.866, 0.668, 8.636], [1.1, 3.578, 8.498], [8.564, 9.489, 8.587], [5.426, 1.963, 6.499], [8.531, 10.298, 11.223], [9.344, 0.22, 16.154], [9.339, 2.092, 8.227], [1.422, 2.11, 6.391], [8.844, 5.83, 5.625], [1.598, 0.598, 6.972], [8.97, 5.802, 11.578], [5.625, 0.797, 10.953], [6.584, 0.361, 9.689], [9.036, 8.365, 6.283], [4.531, 8.352, 10.453], [6.899, 2.22, 7.064], [3.912, 3.99, 14.361], [2.257, 0.732, 8.45], [5.85, 7.425, 10.596], [7.768, 9.801, 9.911], [7.51, 6.721, 7.719], [4.508, 1.939, 7.853], [8.569, 0.456, 6.33], [1.809, 8.176, 10.155], [1.061, 9.017, 11.419], [5.689, 4.797, 7.245], [3.438, 6.455, 11.73], [2.621, 10.382, 5.936], [6.006, 6.187, 8.017], [9.541, 4.578, 6.34], [8.461, 1.982, 6.845], [7.161, 8.36, 10.458], [5.806, 6.162, 9.609], [10.273, 8.174, 11.92], [9.264, 9.726, 7.12], [3.102, 7.937, 11.127], [4.601, 6.273, 12.856], [1.624, 3.633, 6.945], [4.595, 2.539, 14.505], [10.297, 10.521, 14.824], [5.227, 0.574, 5.684], [8.639, 3.473, 12.936], [0.638, 4.596, 6.081], [9.69, 3.489, 10.433], [5.017, 7.252, 7.297], [0.632, 10.542, 11.33], [10.338, 7.228, 15.015], [9.304, 4.631, 7.974], [4.519, 5.859, 5.147], [5.155, 7.275, 5.67], [0.322, 10.137, 7.164], [2.317, 3.944, 14.184], [0.174, 8.866, 15.155], [6.736, 7.377, 5.286], [1.068, 6.334, 14.373], [4.384, 8.617, 5.249], [4.37, 9.854, 7.795], [0.468, 4.491, 12.538], [10.208, 4.21, 15.076], [0.922, 4.732, 14.066], [8.979, 3.137, 5.823], [4.402, 7.061, 14.202], [10.008, 3.449, 8.859], [5.94, 2.286, 11.527], [9.329, 10.588, 13.503], [3.567, 3.077, 21.279], [1.77, 6.632, 18.644], [8.81, 1.666, 20.794], [3.569, 1.705, 22.753], [1.82, 4.195, 20.977], [3.735, 0.381, 15.811], [0.068, 3.08, 21.274], [7.422, 0.5, 18.333], [5.419, 1.176, 18.709], [1.763, 5.016, 17.257], [5.316, 1.666, 20.793], [3.565, 6.965, 22.724], [1.09, 0.916, 14.783], [0.078, 8.117, 19.11], [3.574, 0.286, 18.794], [1.822, 9.452, 20.965], [5.134, 6.794, 18.651], [7.405, 3.702, 15.137], [7.068, 4.525, 22.797], [9.146, 7.096, 13.894], [3.564, 4.523, 22.799], [0.071, 8.335, 21.245], [5.316, 5.673, 22.363], [8.816, 4.192, 20.982], [4.736, 4.669, 13.123], [3.574, 9.761, 22.783], [8.82, 0.41, 22.371], [0.137, 9.252, 17.416], [5.316, 4.193, 20.987], [0.07, 4.525, 22.792], [7.07, 8.332, 21.249], [3.579, 4.052, 17.588], [0.067, 6.965, 22.717], [5.313, 6.92, 20.771], [7.05, 2.834, 19.105], [8.821, 6.965, 18.568], [5.325, 9.45, 20.968], [1.82, 6.925, 20.767], [6.484, 0.915, 15.239], [8.286, 5.252, 17.64], [7.065, 1.707, 22.754], [0.072, 9.762, 22.783], [0.07, 1.706, 22.744], [8.995, 1.643, 18.732], [3.572, 8.332, 21.247], [7.065, 6.965, 22.726], [7.018, 3.741, 17.195], [4.532, 7.449, 16.804], [0.22, 2.94, 19.021], [8.937, 2.852, 17.153], [8.812, 6.921, 20.768], [7.074, 9.762, 22.788], [-0.036, 5.647, 18.952], [3.474, 5.553, 18.977], [2.308, 2.448, 16.913], [1.819, 5.673, 22.356], [8.632, 8.631, 17.396], [7.065, 3.079, 21.28], [-0.014, 0.324, 18.784], [7.312, 9.942, 16.556], [8.817, 5.673, 22.358], [3.594, 8.124, 19.129], [6.965, 7.602, 19.102], [5.323, 0.411, 22.372], [1.824, 1.668, 20.792], [10.3, 4.43, 17.376], [8.82, 9.45, 20.966], [1.823, 0.411, 22.369], [5.525, 9.882, 17.5], [1.869, 1.455, 18.629], [3.533, 9.368, 17.241], [7.116, 8.751, 14.894], [3.576, 2.79, 19.179], [4.898, 1.412, 15.675], [9.799, 0.163, 11.978], [5.258, 2.377, 17.072], [6.012, 10.405, 12.292], [4.358, 6.53, 15.599], [10.081, 6.691, 16.522], [1.848, 8.053, 17.21], [7.589, 8.877, 13.017], [6.653, 2.222, 13.512], [1.717, 10.522, 17.105], [5.582, 4.987, 17.817], [4.164, 4.915, 15.684], [2.46, 8.847, 12.324], [2.238, 1.035, 15.882], [5.977, 6.902, 12.146], [8.788, 3.884, 14.466], [9.662, 6.879, 12.383]]}, "run_times": ["melt and quench of 2 cells with the learned potential PET-MAD, 64 runs (162 atoms): 1,854 to 4,591 s each on 4 vCPUs (AMD EPYC, Intel Xeon).", "r²SCAN relaxation, 128 runs (162 atoms): 320 to 6,192 s each on 16 vCPUs (AMD EPYC, Intel Xeon).", "HSE06 single point, 4 runs (162 atoms): 455 to 1,738 s each on 16 vCPUs (AMD EPYC, Intel Xeon)."]}